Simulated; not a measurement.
{"formula": "KRa2BiO5", "space_group": "Immm", "property": "refractive index and optical absorption", "method": {"name": "r²SCAN by independent particles, moved to HSE06's gap, without excitons, local fields, phonons or spin–orbit coupling", "program": "dft", "known_error": "In our tests on 54 crystals with direct gaps over 1.2 eV, it missed the refractive index measured below the gap by 3% on average, while Abbe numbers were about a quarter too high, and absorption near the edge was often only half the measured."}, "notes": ["If p, d or f levels of Bi form a band edge, spin–orbit coupling mixes them, which can brighten a weak or forbidden transition, though not one that parity forbids, and can shrink the spread between polarisations.", "The onsets share the error of HSE06's gap. In our tests on 150 semiconductors to which it gave 1 to 4 eV, HSE06 missed the measured gap by 0.3 eV on average, and was up to about 1 eV too narrow in ionic ones.", "The remaining notes are on the crystal's structure and ground state.", "Nearly all the compounds of Ra from which the hull is built are copies of like elements' compounds, so a missing competing phase is likelier than usual.", "The gap in r²SCAN is typically 20 to 30% too narrow, by our tests."], "values": {"refractive_index_at_long_wavelengths": 1.99, "electronic_permittivity": 3.95, "refractive_index_at_589_nm": 2.07, "refractive_index_at_589_nm_by_polarisation": {"along a": 2.04, "along b": 2.05, "along c": 2.12}, "birefringence_at_long_wavelengths": 0.064, "birefringence_at_589_nm": 0.083, "abbe_number": null, "onset_of_direct_absorption_at_1_per_μm_eV": 3.07, "onset_above_band_gap_eV": 0.4, "onset_of_direct_absorption_at_10_per_μm_eV": 3.53, "direct_absorption_at_589_nm_per_μm": 0, "efficiency_of_an_ideal_solar_cell_0.5_μm_thick_by_direct_absorption_percent": 4.1}, "structure": {"cell": {"a": 4.316, "b": 6.604, "c": 12.533}, "sites": [["K", "2a", 0, 0, 0], ["Ra", "4j", 0.5, 0, 0.2765], ["Bi", "2c", 0.5, 0.5, 0], ["O", "2d", 0.5, 0, 0.5], ["O", "8l", 0, 0.2178, 0.3759]], "relaxed_in": "r²SCAN", "starting_structure": "a guess, made by putting other elements into another crystal's structure, with its cell estimated from like compounds, by learned potentials and a fit to DFT's volumes"}, "ground_state": {"method": "r²SCAN", "program": "dft", "energy_above_hull_meV_per_atom": 10, "magnetic_order": "none"}, "notes_on_the_results": {"notes": ["Every transition is moved up by 0.88 eV, which makes the least direct gap 2.68 eV, as in HSE06. That is also its band gap, to within 0.02 eV.", "The transition across r²SCAN's least direct gap, at Γ, is forbidden or nearly so: its Kane energy 2|p|²/m is under 0.01 eV. The first transition at that point whose mean Kane energy is 1 eV or more lies 0.63 eV higher.", "Direct absorption that is under 1 per μm, but can still matter in a thick piece, begins at the least direct gap of 2.68 eV.", "Some polarisation reaches 1 per μm at 2.96 eV, and at 3.39 eV all of them do, a spread of 0.43 eV. By axis, it is first reached at 3.39 eV along a, 3.12 eV along b and 2.96 eV along c.", "Up to 10 eV, the mean ε₂, smoothed by 0.1 eV, has peaks of 3.0 at 4.0 eV and 5.0 at 6.3 eV.", "The mean index rises by 0.0792 from 656 to 486 nm, for an Abbe number of 13.5, which doesn't count, since the crystal absorbs at or near those wavelengths.", "Sunlight (AM1.5G) offers 4.3 mA/cm² above the band gap of 2.67 eV, of which a film 500 nm thick on a mirror, with no reflection at its front, absorbs 1.9. With only the radiative loss of a perfect absorber with that gap, a film's efficiency would be 4.1%.", "Spin–orbit coupling, which is left out, narrows the band gap by 0.06 eV, but hardly changes the least direct one."]}, "run_times": {"this_property": ["HSE06 single point with band energies (9 atoms, 48 k-points, bands at 3 k-points): 16 s on 16 vCPUs (Intel Xeon).", "r²SCAN single point with independent-particle optics, 2 runs (9 atoms, 120 k-points): 25 s (1 k-point for the optics, 25 empty bands) and 4.8 min (45 empty bands, k·p interpolation between the k-points) on 4 vCPUs (Intel Xeon).", "Together these used 25 vCPU-minutes."]}}